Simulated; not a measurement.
{"formula": "Cu2Fe3V(PO4)6", "space_group": "P1", "property": "magnetic ground state among collinear orders", "method": {"name": "r²SCAN+U (U = 2.5 eV on Fe and 1 eV on V)", "program": "dft", "known_error": "On oxides and halides with a U in our tests, it told rightly whether a magnet has a net moment or is an antiferromagnet in 158 of 184, missed measured ordered moments by 0.3 μB on average, and gave an order to 10 of 11 that really have none. Its competing phases and elements may have used any of our builds. Put on one zero, their energies agreed within 0.13 meV per atom in nine of ten, but about one magnetic run in fifty ended in another state."}, "notes": ["The moments are spins alone, and a site's is that within a sphere whose radius is about 0.4 of its atom's shortest bond.", "A label such as Cu1 counts that element's sites, in the structure's order.", "r²SCAN binds monovalent Cu in oxides too weakly against divalent Cu and the metal, by about 0.1 eV for each Cu atom in our test against measurement. So it makes Cu₂O unstable against CuO and Cu, though the real one is stable."], "caution": "Some of these results are doubtful; see the notes after them.", "structure": {"cell": {"a": 8.277, "b": 8.281, "c": 8.544, "alpha": 117.94, "beta": 92.34, "gamma": 118.22}, "sites": [["Cu", "1a", 0, 0, 0], ["Cu", "1a", 0.4955, 0.0005, 0.497], ["Fe", "1a", 0.3627, 0.2908, 0.6463], ["Fe", "1a", 0.639, 0.7083, 0.3466], ["Fe", "1a", 0.8576, 0.2905, 0.1474], ["V", "1a", 0.1398, 0.7034, 0.8441], ["P", "1a", 0.0553, 0.7857, 0.5305], ["P", "1a", 0.2475, 0.4792, 0.0332], ["P", "1a", 0.4513, 0.2001, 0.2422], ["P", "1a", 0.5469, 0.792, 0.7457], ["P", "1a", 0.758, 0.5242, 0.9657], ["P", "1a", 0.9448, 0.2074, 0.4646], ["O", "1a", 0.0226, 0.5688, 0.3864], ["O", "1a", 0.0823, 0.8229, 0.73], ["O", "1a", 0.0849, 0.299, 0.0507], ["O", "1a", 0.1046, 0.1897, 0.5259], ["O", "1a", 0.17, 0.5876, 0.967], ["O", "1a", 0.2495, 0.0162, 0.0771], ["O", "1a", 0.2536, 0.9685, 0.551], ["O", "1a", 0.3192, 0.3714, 0.886], ["O", "1a", 0.3749, 0.7965, 0.8177], ["O", "1a", 0.4008, 0.6729, 0.2246], ["O", "1a", 0.4428, 0.1671, 0.4063], ["O", "1a", 0.4824, 0.4183, 0.2986], ["O", "1a", 0.5073, 0.5684, 0.6726], ["O", "1a", 0.542, 0.8328, 0.5887], ["O", "1a", 0.6, 0.3382, 0.7741], ["O", "1a", 0.606, 0.1722, 0.1705], ["O", "1a", 0.7027, 0.6572, 0.1178], ["O", "1a", 0.7413, 0.9664, 0.9101], ["O", "1a", 0.745, 0.0422, 0.4563], ["O", "1a", 0.842, 0.4274, 0.0259], ["O", "1a", 0.8867, 0.8043, 0.4934], ["O", "1a", 0.9188, 0.6963, 0.9298], ["O", "1a", 0.9365, 0.1773, 0.2748], ["O", "1a", 0.9938, 0.4417, 0.6242]], "relaxed_in": "r²SCAN+U (U = 2.5 eV on Fe and 1 eV on V)", "starting_structure": "a calculated one from the Materials Project"}, "values": {"magnetic_order": "ferrimagnetic", "kind_of_order_is_decided_in_this_method": true, "net_moment_μB_per_formula_unit": 5.0, "magnetisation_T": 0.14, "site_moments_μB": {"Cu1": 0.72, "Cu2": -0.73, "Fe3": -3.98, "Fe2": 4.0, "Fe1": 4.0, "O22": 0.06, "O6": 0.05, "O10": 0.07, "O1": -0.07, "O20": -0.07, "O16": -0.07, "O21": 0.07, "O17": 0.09, "O12": 0.08, "O13": 0.07, "O4": 0.06, "O8": 0.07, "O15": 0.07, "O23": -0.05}, "list_of_orders_from_another_structure_or_filling": [{"order": "the ground state's order (spins opposed in all of the Cu2–Fe1 pairs at 2.89 Å, all of the Cu1–Fe3 pairs at 2.95 Å, all of the Cu2–Fe2 pairs at 2.97 Å and all of the Fe2–Fe3 pairs at 4.34 Å)", "energy_meV_per_magnetic_atom": -14.5}, {"order": "spins opposed in none of the Cu2–Fe1 pairs at 2.89 Å, all of the Cu1–Fe3 pairs at 2.95 Å, none of the Cu2–Fe2 pairs at 2.97 Å and all of the Fe2–Fe3 pairs at 4.34 Å", "energy_meV_per_magnetic_atom": -11.2}, {"order": "spins opposed in all of the Cu2–Fe1 pairs at 2.89 Å, none of the Cu1–Fe3 pairs at 2.95 Å, none of the Cu2–Fe2 pairs at 2.97 Å and none of the Fe2–Fe3 pairs at 4.34 Å", "energy_meV_per_magnetic_atom": -9.7}, {"order": "Cu opposed to Fe (spins opposed in all of the Cu2–Fe1 pairs at 2.89 Å, all of the Cu1–Fe3 pairs at 2.95 Å, all of the Cu2–Fe2 pairs at 2.97 Å and none of the Fe2–Fe3 pairs at 4.34 Å)", "energy_meV_per_magnetic_atom": -8.3}, {"order": "parallel spins", "energy_meV_per_magnetic_atom": 0}]}, "ground_state": {"method": "r²SCAN+U", "program": "dft", "energy_above_hull_meV_per_atom": 50}, "notes_on_the_results": {"notes": ["By their coarse meshes of k-points, the list's energies can be several meV off.", "The runs in the list of orders had another structure, spin state or filling of the orbitals than the ground state, so their energies don't measure the coupling of its spins.", "The crystal's relaxation began in space group R3 with 36 atoms in the primitive cell, and didn't keep that symmetry.", "Spins are opposed in all of the Cu2–Fe1 pairs at 2.89 Å and in all of the Cu1–Fe3 pairs at 2.95 Å.", "This is the lowest state found from 36 collinear starts. The list's distances and energies, per Cu or Fe atom, are from rougher runs with fewer k-points, on one structure close to the final one. With the two compared states relaxed and with the full k-points, this state lies 14.2 meV per Cu or Fe atom below parallel spins. The list leaves out further states, from −7.7 up.", "The starting structure's symmetry leaves electrons in a partly filled degenerate level, so strains that split it were tried too, and led to this state.", "Parallel spins gain 104 meV per Cu or Fe atom on leaving the crystal's symmetry, under which the electrons share a degenerate level's orbitals equally. That comes from filling some of those orbitals rather than others, together with the distortion, and mostly from the filling if the atoms hardly move. The comparison of the orders allows for it.", "The crystal has moments on Cu, which has no U, and in our tests on such compounds the gap in r²SCAN+U was typically a third of HSE06's."]}}